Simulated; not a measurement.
{"material": "amorphous SiO₂/largely crystalline HfO₂ with an oxide layer of 50% Lu and 50% Nd", "family": "dipole layers between amorphous silica and largely crystalline hafnia", "design": {"dopant": "Lu", "codopant": "Nd", "share": 50}, "added_cations_1e14_per_cm2": {"Lu": 3.63, "Nd": 3.63}, "method": "Learned potentials made this structure. NEP89 quenched the two films, and PET-MAD relaxed them, and then, with every mass set to 25 u, melted the middle of the stack at 5000 K, held it at 3200 K for 4.5 ps, cooled it to 1400 K in 9 ps and then to 100 K, and relaxed it. r²SCAN in our DFT code at 500 eV (PAW, Γ point, dipole correction) then relaxed it for up to 12 steps, towards 0.12 eV/Å. Atoms tagged 0 stayed where the potentials put them, and those tagged 2 moved as one body. The undoped stacks' and crystalline oxides' values were calculated beforehand in our DFT code, with the same PAW files. A threshold shift is the vacuum step of a blank, which is the same stack with a layer of HfO₂, less this stack's. The learned potential is poor for open 4f shells, so it melted La in place of Nd, and only the DFT relaxation tells the two apart. There Nd is trivalent, with its 4f electrons held in the core, so their levels are left out of the gap.", "check_against_measurements": "This method missed its check: for six elements, differences between mean shifts were 0.32 V off, where 0.25 was allowed and predicting no change gives 0.44. That supports a large change's direction, and not its size. The other quantities are unchecked. No measured shift was compared for Lu. No measured shift was compared for Nd.", "limits": "There is no silicon channel, gate metal or fixed charge, and the layer was put at the interface by hand. The potentials have no explicit long-range electrostatics. PET-MAD's energies favour large dipoles more than r²SCAN's do, so it probably exaggerates differences between layers. The slab's free faces can set its gap. The melt's height is fixed by an assumed volume for each oxide, which the added thickness mostly repeats.", "note": "This is one small glass. Its step scatters from glass to glass by 0.6 to 1.2 V, depending on the layer, so only the mean of many is a prediction. A state's shares are as our DFT code divides it among the atoms, and another division would give other shares.", "caution": "Some of these results are doubtful; see the notes after them.", "zero_of_the_shifts": "The blank only adds HfO₂ to HfO₂, which should shift nothing, yet its vacuum step lies 0.26 ± 0.05 V from that of the stack with no layer, for an unknown cause. So the zero of these shifts is unsure by about that much, and those from the blank were mostly more negative than the measured ones.", "threshold_shift_of_all_cells_V": {"mean": -0.295, "standard_error": 0.064, "cells": 128, "mean_from_the_stack_with_no_layer": -0.03}, "r2SCAN": {"vacuum_step_hafnia_less_silica_eV": -3.162, "slab_gap_eV": 3.077, "highest_filled_state_shares": {"Si": 0.03, "O": 0.92, "Hf": 0.0, "Nd": 0.0, "Lu": 0.05}, "lowest_empty_state_shares": {"Si": 0.0, "O": 0.41, "Hf": 0.59, "Nd": 0.0, "Lu": 0.0}, "threshold_shift_V": 1.682, "largest_force_left_eV_per_angstrom": 0.065, "dopants": {"Lu": {"effective_coordination_number": 4.88, "oxygen_bond_angstrom": 2.183, "share_of_its_oxygens_on_Si": 0.67, "share_of_its_oxygens_on_Hf": 0.33}, "Nd": {"effective_coordination_number": 5.02, "oxygen_bond_angstrom": 2.373, "share_of_its_oxygens_on_Si": 0.43, "share_of_its_oxygens_on_Hf": 0.67}}, "Si_O_Si_bridges": 38, "oxygens_on_one_Si": 20, "O_O_bonds": 0}, "structure_from_the_learned_potentials": {"cell_angstrom": [10.5, 10.5, 29.0], "elements": "Si O Si O O O O O O Si O O Si O O O Si O O O Si O O O Si O O O O O Si O Si Si Si Si Si Si O O O O O Si Si O O O Si O O Si O Si Si O O Si O Si O O O O Si O O O O O Si O O Hf O O O O O O O O Hf Hf O Hf O O Hf O O O O O O O O O Hf Hf Hf Hf Hf Hf Hf O Hf O O O O O Hf Hf Hf Hf O O O Hf O O O Hf O O O Hf O O O O O Hf Hf O O O O Hf O Hf O O Nd Nd Lu O O O O Lu Lu Nd O Nd Lu O O O O O O O", "tags": "00101001100001000111111100000101000011100011011011010110011001000110111021122122111211212121211222121211122111121121221122221122221212211212122111111111111111111111", "positions_angstrom": [[4.132, 8.754, 5.76], [2.688, 8.373, 5.058], [10.285, 1.746, 14.398], [7.721, 10.191, 6.121], [8.179, 8.512, 11.918], [3.812, 10.216, 6.368], [1.936, 1.716, 5.878], [4.862, 2.038, 10.023], [2.648, 9.231, 12.125], [5.612, 3.394, 6.472], [0.353, 2.418, 7.968], [10.269, 0.332, 6.474], [8.254, 7.881, 8.295], [9.45, 2.665, 10.179], [8.756, 3.938, 7.73], [3.432, 5.638, 8.178], [9.342, 2.672, 8.562], [2.364, 1.585, 10.742], [0.52, 4.27, 11.443], [6.902, 3.735, 10.376], [3.818, 8.862, 10.978], [6.035, 4.152, 12.942], [7.594, 10.33, 18.389], [1.344, 6.112, 9.621], [0.407, 1.832, 6.43], [3.043, 1.366, 8.148], [9.001, 9.326, 8.278], [4.945, 4.82, 6.048], [0.233, 7.231, 5.38], [1.033, 2.432, 15.173], [9.237, 6.753, 5.818], [3.327, 7.754, 9.88], [8.638, 3.799, 6.104], [2.546, 6.866, 8.803], [3.883, 5.871, 6.623], [1.753, 7.31, 5.905], [0.871, 5.84, 11.137], [9.805, 9.285, 14.614], [4.011, 10.173, 10.05], [9.83, 2.774, 5.603], [2.514, 5.866, 5.728], [5.71, 3.415, 8.076], [8.863, 1.917, 15.085], [4.179, 10.065, 15.824], [7.04, 8.724, 5.902], [8.307, 9.76, 14.138], [0.634, 7.303, 18.431], [8.46, 1.379, 8.084], [5.416, 3.526, 9.689], [10.457, 2.07, 12.755], [4.424, 7.41, 6.648], [8.476, 7.142, 11.22], [5.634, 8.903, 5.098], [7.162, 4.413, 11.818], [9.873, 3.175, 11.649], [9.16, 6.843, 7.441], [8.917, 5.226, 5.39], [3.525, 1.18, 9.699], [8.01, 7.201, 9.68], [3.354, 1.25, 6.579], [6.888, 8.104, 7.424], [10.016, 6.675, 11.379], [7.098, 3.296, 5.807], [4.581, 2.198, 6.068], [8.854, 0.055, 7.234], [4.954, 4.054, 15.664], [9.367, 8.983, 16.207], [1.863, 7.658, 7.525], [8.532, 3.694, 12.432], [5.071, 8.405, 11.851], [1.299, 8.592, 19.129], [8.114, 7.74, 5.155], [9.158, 1.51, 23.888], [6.736, 1.854, 18.575], [8.17, 5.091, 20.285], [6.349, 1.507, 23.938], [9.159, 5.012, 23.885], [5.096, 1.279, 19.581], [1.419, 3.258, 22.126], [3.914, 8.508, 23.889], [8.253, 6.907, 18.38], [0.522, 3.511, 18.093], [3.897, 6.721, 19.73], [10.453, 10.256, 23.514], [6.744, 8.268, 16.764], [3.79, 3.025, 19.619], [3.909, 1.514, 23.884], [5.668, 3.659, 18.965], [7.786, 1.509, 22.415], [7.934, 1.573, 20.323], [3.95, 6.758, 21.929], [3.134, 2.722, 17.748], [9.165, 8.51, 23.888], [10.299, 1.34, 19.335], [7.173, 5.339, 16.614], [3.906, 5.012, 23.889], [6.348, 5.008, 23.939], [3.944, 3.265, 21.929], [3.237, 3.169, 15.517], [5.203, 6.759, 23.514], [8.459, 7.011, 16.154], [2.538, 5.01, 22.413], [9.717, 3.368, 19.707], [9.573, 6.841, 19.895], [7.091, 5.032, 18.56], [6.669, 3.259, 22.125], [10.456, 6.759, 23.51], [3.106, 4.904, 20.2], [6.606, 1.757, 16.635], [2.661, 1.428, 20.216], [4.496, 10.067, 17.476], [9.195, 3.258, 21.931], [1.128, 5.393, 17.529], [3.801, 10.26, 19.431], [7.786, 5.009, 22.414], [6.68, 8.383, 18.72], [9.198, 10.257, 21.93], [1.099, 5.009, 23.936], [2.544, 8.337, 20.199], [9.044, 10.411, 19.894], [1.099, 1.508, 23.942], [6.355, 8.51, 23.94], [6.672, 10.258, 22.122], [5.198, 3.259, 23.512], [7.468, 5.989, 11.797], [10.069, 5.826, 16.436], [6.674, 6.76, 22.128], [5.206, 10.257, 23.513], [1.422, 10.259, 22.126], [3.949, 10.256, 21.932], [7.989, 8.526, 20.306], [9.199, 6.76, 21.928], [3.018, 6.549, 18.004], [2.541, 8.51, 22.415], [2.535, 1.509, 22.415], [5.007, 8.679, 19.793], [3.236, 3.152, 13.508], [1.425, 6.761, 22.12], [4.015, 6.438, 13.966], [10.449, 3.258, 23.515], [5.679, 6.475, 18.832], [7.79, 8.509, 22.416], [1.105, 8.507, 23.938], [10.481, 8.9, 20.029], [1.198, 1.432, 17.41], [7.121, 3.594, 15.028], [3.926, 4.888, 12.455], [0.267, 0.15, 14.463], [1.931, 9.841, 18.354], [5.581, 9.98, 14.936], [0.208, 8.076, 14.117], [6.648, 8.468, 13.27], [7.406, 10.339, 16.004], [4.592, 6.434, 16.055], [2.363, 4.902, 16.042], [2.385, 1.067, 12.845], [2.292, 7.769, 13.646], [2.059, 6.158, 12.184], [3.371, 0.971, 15.463], [3.315, 8.741, 15.408], [0.162, 5.198, 19.786], [4.485, 4.582, 10.456], [7.442, 6.906, 14.512], [8.247, 3.307, 18.346]]}, "structure_after_r2SCAN": {"cell_angstrom": [10.5, 10.5, 29.0], "elements": "Si O Si O O O O O O Si O O Si O O O Si O O O Si O O O Si O O O O O Si O Si Si Si Si Si Si O O O O O Si Si O O O Si O O Si O Si Si O O Si O Si O O O O Si O O O O O Si O O Hf O O O O O O O O Hf Hf O Hf O O Hf O O O O O O O O O Hf Hf Hf Hf Hf Hf Hf O Hf O O O O O Hf Hf Hf Hf O O O Hf O O O Hf O O O Hf O O O O O Hf Hf O O O O Hf O Hf O O Nd Nd Lu O O O O Lu Lu Nd O Nd Lu O O O O O O O", "tags": "00101001100001000111111100000101000011100011011011010110011001000110111021122122111211212121211222121211122111121121221122221122221212211212122111111111111111111111", "positions_angstrom": [[4.132, 8.754, 5.76], [2.688, 8.373, 5.058], [10.166, 1.868, 14.386], [7.721, 10.191, 6.121], [8.197, 8.518, 11.859], [3.812, 10.216, 6.368], [1.936, 1.716, 5.878], [4.835, 2.074, 10.047], [2.685, 9.338, 12.104], [5.612, 3.394, 6.472], [0.353, 2.418, 7.968], [10.269, 0.332, 6.474], [8.254, 7.881, 8.295], [9.422, 2.653, 10.18], [8.756, 3.938, 7.73], [3.432, 5.638, 8.178], [9.342, 2.672, 8.562], [2.341, 1.578, 10.719], [0.526, 4.245, 11.42], [6.907, 3.71, 10.366], [3.809, 8.927, 10.914], [6.011, 4.135, 12.903], [7.43, 10.43, 18.198], [1.332, 6.102, 9.606], [0.407, 1.832, 6.43], [3.043, 1.366, 8.148], [9.001, 9.326, 8.278], [4.945, 4.82, 6.048], [0.233, 7.231, 5.38], [0.891, 2.622, 15.13], [9.237, 6.753, 5.818], [3.271, 7.775, 9.898], [8.638, 3.799, 6.104], [2.546, 6.866, 8.803], [3.883, 5.871, 6.623], [1.753, 7.31, 5.905], [0.841, 5.822, 11.108], [9.736, 9.406, 14.579], [4.014, 10.196, 9.956], [9.83, 2.774, 5.603], [2.514, 5.866, 5.728], [5.71, 3.415, 8.076], [8.724, 2.034, 15.029], [4.051, 10.15, 15.693], [7.04, 8.724, 5.902], [8.265, 9.894, 14.038], [0.505, 7.373, 18.253], [8.46, 1.379, 8.084], [5.42, 3.536, 9.671], [10.385, 2.065, 12.735], [4.424, 7.41, 6.648], [8.45, 7.122, 11.193], [5.634, 8.903, 5.098], [7.144, 4.425, 11.784], [9.842, 3.195, 11.625], [9.16, 6.843, 7.441], [8.917, 5.226, 5.39], [3.516, 1.209, 9.686], [7.998, 7.169, 9.66], [3.354, 1.25, 6.579], [6.888, 8.104, 7.424], [9.971, 6.612, 11.383], [7.098, 3.296, 5.807], [4.581, 2.198, 6.068], [8.854, 0.055, 7.234], [4.838, 4.154, 15.558], [9.232, 9.042, 16.136], [1.863, 7.658, 7.525], [8.529, 3.756, 12.426], [5.094, 8.469, 11.723], [1.143, 8.695, 18.913], [8.114, 7.74, 5.155], [8.994, 1.613, 23.69], [6.563, 1.959, 18.403], [8.002, 5.2, 20.107], [6.186, 1.611, 23.741], [8.995, 5.115, 23.688], [4.938, 1.388, 19.441], [1.256, 3.362, 21.929], [3.751, 8.612, 23.692], [8.091, 7.004, 18.209], [0.39, 3.602, 17.924], [3.735, 6.835, 19.529], [10.29, 10.36, 23.317], [6.555, 8.336, 16.578], [3.64, 3.133, 19.443], [3.746, 1.618, 23.686], [5.506, 3.761, 18.796], [7.623, 1.613, 22.218], [7.797, 1.68, 20.133], [3.787, 6.861, 21.732], [2.995, 2.81, 17.586], [9.001, 8.614, 23.691], [10.129, 1.409, 19.07], [7.009, 5.455, 16.446], [3.743, 5.116, 23.692], [6.184, 5.111, 23.742], [3.78, 3.369, 21.732], [3.129, 3.271, 15.392], [5.04, 6.862, 23.317], [8.34, 7.096, 16.006], [2.374, 5.113, 22.216], [9.564, 3.436, 19.479], [9.424, 6.932, 19.7], [6.928, 5.131, 18.388], [6.506, 3.362, 21.928], [10.292, 6.862, 23.313], [2.939, 5.013, 20.019], [6.436, 1.88, 16.473], [2.49, 1.538, 20.033], [4.392, 10.202, 17.342], [9.032, 3.361, 21.734], [1.002, 5.475, 17.332], [3.646, 10.365, 19.252], [7.622, 5.113, 22.217], [6.508, 8.481, 18.529], [9.034, 10.361, 21.733], [0.936, 5.113, 23.739], [2.367, 8.445, 20.008], [8.883, 10.505, 19.682], [0.935, 1.611, 23.745], [6.192, 8.614, 23.743], [6.509, 10.361, 21.925], [5.035, 3.363, 23.315], [7.4, 6.005, 11.762], [9.927, 5.878, 16.277], [6.51, 6.864, 21.931], [5.042, 10.361, 23.316], [1.259, 10.363, 21.929], [3.785, 10.359, 21.734], [7.822, 8.628, 20.12], [9.035, 6.864, 21.731], [2.899, 6.663, 17.807], [2.378, 8.614, 22.217], [2.372, 1.613, 22.218], [4.841, 8.78, 19.618], [3.152, 3.17, 13.409], [1.262, 6.864, 21.923], [4.043, 6.546, 13.827], [10.286, 3.361, 23.318], [5.525, 6.572, 18.677], [7.627, 8.613, 22.218], [0.942, 8.611, 23.74], [10.317, 9.005, 19.806], [1.11, 1.526, 17.232], [7.011, 3.682, 14.942], [3.91, 4.925, 12.391], [0.176, 0.298, 14.607], [1.785, 9.94, 18.139], [5.442, 10.133, 14.795], [0.191, 8.268, 14.03], [6.614, 8.568, 13.139], [7.259, 10.462, 15.848], [4.514, 6.495, 15.93], [2.265, 5.032, 15.863], [2.222, 1.113, 12.796], [2.266, 7.829, 13.556], [2.012, 6.176, 12.166], [3.169, 1.019, 15.357], [3.255, 8.774, 15.342], [-0.015, 5.278, 19.615], [4.529, 4.638, 10.426], [7.416, 6.997, 14.35], [8.078, 3.411, 18.147]]}, "notes_on_the_results": {"known_limit": "Where our DFT code holds a lanthanide's 4f shell in the core, it uses pslibrary's PAW files with an added f projector. That projector was set by agreement with VASP, so a repeat in VASP isn't wholly independent. "}, "run_times": ["melt and quench of 2 cells with the learned potential PET-MAD, 64 runs (164 atoms): 2,451 to 6,297 s each on 4 vCPUs (AMD EPYC, Intel Xeon).", "r²SCAN relaxation in our DFT code, 128 runs (164 atoms): 128 to 1,250 s each on 16 vCPUs (AMD EPYC, Intel Xeon).", "HSE06 single point in our DFT code, 4 runs (164 atoms): 422 to 1,020 s each on 16 vCPUs (AMD EPYC, Intel Xeon)."]}